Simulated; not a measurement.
{"subject": "Diffusion of one N adatom on Nb(110)", "series": ["Adatoms on Nb(110), in which the adatom changes", "N adatoms on metals' bcc (110) faces, in which the substrate's metal changes"], "substrate": "The cell has Nb₆₄ and one adatom, in 11.41 × 11.41 Å at 109°, and is 22.5 Å high. It was cut from the bcc crystal (a = 3.294 Å in r²SCAN+rVV10), with close-packed rows along x, and its lowest 32 atoms are held. The clean slab was relaxed in each semilocal method, also from one random shake, which found nothing lower by over 0.02 eV. No other reconstruction was tried, whatever the real face does.", "method": {"r²SCAN+rVV10": "Plane-wave PAW in the DFT code, with a cutoff of 510 eV (the middle of a smooth one), 3 × 3 k-points centred on Γ, Gaussian smearing of 0.15 eV extrapolated to zero, and a dipole correction. Sites and saddles were run without spin, unless a test of each found a lower magnetic state. Each site and saddle is converged to 0.03 eV/Å on DFT's own forces, and each saddle's DFT curvature along its path is negative or nearly zero, unless a doubt says otherwise. Forces had an SCF tolerance of 1e-6 eV an atom, which is looser than the default. Each energy had the default, and the program's search for lower electronic states.", "PBEsol": "Converged in the same way at its own lattice constant (-0.7%), with a cutoff of 510 eV. Its points began at r²SCAN+rVV10's, and it had no search of its own for other sites or paths.", "RPBE": "Converged in the same way at its own lattice constant (+1.1%), with a cutoff of 510 eV. Its points began at r²SCAN+rVV10's, and it had no search of its own for other sites or paths.", "search": "The learned potential PET-MAD-S v1.6.0 and then PET-OMAD-S v1.0.0, corrected to this case's 14 r²SCAN+rVV10 points, proposed the structures. From 6 unlike places it found 2 sites and traced 5 paths between sites. Exchange with the surface's atoms isn't covered. Every energy here is DFT's, but which sites a saddle joins, and the stability of each point in other directions, rest on that corrected potential.", "left_out": "The energies have no zero-point or thermal part, and no spin–orbit coupling. The cell is neutral, and the surface has no defects but those named."}, "known_errors": ["Against 87 measured barriers on flat faces, mostly of metals, r²SCAN+rVV10's median error is 26% (0.08 eV), more often too high than too low, which misses our mark of 20%. Between cases that share an adatom or a substrate and differ by over 0.1 eV, it has the right order in 169 of 186 pairs, with a mean error of 47% of the mean difference. The measurements have errors too, and those of different laboratories sometimes differ severalfold. On the 67 that all three have, the median errors are 25% in r²SCAN+rVV10, 26% in PBEsol and 19% in RPBE.", "Against 26 measured adsorption energies of metal atoms, nearly all on metals, r²SCAN+rVV10's median error is 26% (0.53 eV; always guessing the measured median gives 15%), and it binds too strongly in 21. That misses our mark of 10%.", "A harder search from other starts, begun on another potential, was made for 24 random cases of this sort. It changed none of 31 barriers by over 0.03 eV, and 2 more had a value in only one of the searches. Rearranged structures are only met by chance, and it met one over 0.1 eV below the usual search's lowest in 1 of those cases. In one its lowest site was 1.6 eV (20%) higher.", "In 15 random cases on flat metals, two more layers with a finer k-mesh and more vacuum changed barriers by a mean of 0.01 eV (2% of their mean size) and at most 0.03 eV, and adsorption energies by a mean of 0.04 eV (1% or less of their mean size) and at most 0.14 eV. In 1 case the larger cell gave no barrier. In one more the two cells' lowest sites were unlike structures, 2.8 eV apart.", "In 11 random cases on flat metals, a wider cell changed barriers by a mean of 0.01 eV (3% of their mean size) and at most 0.07 eV, and adsorption energies by a mean of 0.04 eV (1% of their mean size) and at most 0.11 eV. In one more the two cells' lowest sites were unlike structures, 1.1 eV apart."], "meanings": "An adsorption energy is from the clean slab and the free atom, and is negative where the atom binds. A barrier for hopping is the highest saddle on the lowest route that was found from the adatom's lowest site to a copy of it, less that site's energy. A structure counts as rearranged, and not as a site, if an atom of the slab has left its place, or if the adatom lies over 2 Å below where it would touch the slab from above (by covalent radii).", "energies_eV": {"barrier for hopping, in the easiest direction": {"r²SCAN+rVV10": 1.281, "PBEsol": 1.292, "RPBE": 1.04}, "adsorption energy": {"r²SCAN+rVV10": -7.718, "PBEsol": -8.16, "RPBE": -7.257}}, "agreement_between_methods": ["The barrier for hopping spans 0.252 eV among these 3 methods, or 21% of their mean size.", "The adsorption energy spans 0.903 eV among these 3 methods, or 12% of their mean size.", "They agree on the sign of each energy that more than one of them gives."], "rates_per_second": {"about": "At 25, 100, 250 and 400 °C, for crossing one copy of that saddle from the site that its barrier counts from, by transition-state theory with no tunnelling or recrossing. Every method takes r²SCAN+rVV10's prefactors, which treat the adatom alone, on a held slab, as a quantum harmonic oscillator. The prefactors haven't been checked against measurements, and an error of 0.1 eV in a barrier changes a rate 49-fold at 25 °C and 5.6-fold at 400 °C.", "hopping, in the easiest direction": {"prefactor": "7.4e12, 7.4e12, 7.4e12, 7.4e12 (from vibrations of 9.3, 12.5 and 19.8 THz at the site, and 17.3 and 18.2 THz across the saddle)", "r²SCAN+rVV10": "1.7e-9, 3.7e-5, 3.4e0, 1.9e3", "PBEsol": "1.1e-9, 2.6e-5, 2.6e0, 1.6e3", "RPBE": "2.0e-5, 6.6e-2, 7.1e2, 1.2e5", "fastest_over_slowest": "1.8e4, 2.5e3, 2.7e2, 77"}}, "routes_in_r²SCAN+rVV10": {"barrier for hopping, in the easiest direction": "Routes of this height span the whole plane. On the corrected potential one of them has 3 moves, of 1.1, 1.8 and 1.1 Å, and advances by (2.9, 0.0) Å."}, "sites_and_saddles_in_r²SCAN+rVV10": {"lowest site": {"place": "a long bridge (the lattice's own site)", "nearest_neighbours_A": "2 Nb at 2.02, 2 Nb at 2.22, 1 Nb at 2.38", "height_over_the_clean_slab's_outermost_atom_A": 0.22, "most_displaced_atom_of_the_slab": "Nb, by 0.38 Å", "adatom's_Bader_charge_e": -1.65, "adatom's_Hirshfeld_moment_muB": 0.0, "change_in_the_work_function_eV": -0.04, "atoms_around_the_adatom_A": "N 0.00 0.00 0.00; Nb -1.16 -1.64 -0.14; Nb 1.16 1.64 -0.14; Nb -1.80 1.28 -0.25; Nb 1.80 -1.27 -0.25; Nb 0.00 0.00 -2.38; Nb 0.93 -2.69 -2.44; Nb -2.85 -0.02 -2.44; Nb -0.93 2.69 -2.44; Nb 2.85 0.02 -2.44; Nb 0.03 -4.12 -0.20; Nb -3.89 -1.34 -0.20; Nb 3.89 1.34 -0.20; Nb -0.03 4.12 -0.20; Nb -1.94 -2.74 -2.50; Nb 1.94 2.74 -2.50"}, "saddle of the hop": {"energy_over_the_lowest_site_eV": 1.281, "place": "a short bridge", "nearest_neighbours_A": "2 Nb at 1.92", "height_over_the_clean_slab's_outermost_atom_A": 1.2, "most_displaced_atom_of_the_slab": "Nb, by 0.18 Å", "adatom's_Bader_charge_e": -1.37, "adatom's_Hirshfeld_moment_muB": 0.0, "change_in_the_work_function_eV": 0.04, "adatom's_rough_share_of_the_motion_along_the_path": 0.84, "atoms_around_the_adatom_A": "N 0.00 0.00 0.00; Nb -1.56 0.07 -1.11; Nb 1.56 -0.07 -1.11; Nb 0.43 2.65 -1.16; Nb -0.43 -2.65 -1.15; Nb 0.47 -1.35 -3.40; Nb -0.47 1.35 -3.40; Nb -2.48 2.78 -1.19; Nb 2.48 -2.78 -1.20"}, "other site 1": {"energy_over_the_lowest_site_eV": 0.453, "place": "a threefold site", "nearest_neighbours_A": "2 Nb at 1.99, 1 Nb at 2.01", "height_over_the_clean_slab's_outermost_atom_A": 1.02, "most_displaced_atom_of_the_slab": "Nb, by 0.31 Å", "adatom's_Bader_charge_e": -1.47, "adatom's_Hirshfeld_moment_muB": 0.0, "change_in_the_work_function_eV": -0.02, "atoms_around_the_adatom_A": "N 0.00 0.00 0.00; Nb 1.54 0.84 -0.94; Nb -0.28 -1.73 -0.94; Nb -1.48 1.05 -0.86; Nb 0.63 -0.45 -3.25; Nb 2.65 -1.87 -1.03; Nb -3.19 -1.79 -1.05; Nb 0.63 3.61 -1.05; Nb -0.34 2.24 -3.20; Nb -2.23 -0.43 -3.20"}}, "clean_surface": {"work_function_eV": {"r²SCAN+rVV10": 4.67, "PBEsol": 4.6, "RPBE": 4.35}, "top_layer's_d_band_centre_from_the_Fermi_level_eV": {"r²SCAN+rVV10": {"Nb": 0.98}}}, "free_atom": {"moment_muB": {"r²SCAN+rVV10": 3.0, "PBEsol": 3.0, "RPBE": 3.0}}, "run_times": ["r²SCAN+rVV10 relaxation of a bulk metal in the DFT code (1 atoms): 10 s on 8 vCPUs (AMD EPYC).", "r²SCAN+rVV10 relaxation of a clean slab (64 atoms): 424 s on 16 vCPUs (AMD EPYC).", "search for sites and paths on the learned potential PET-MAD-S v1.6.0 (65 atoms): 315 s on 8 vCPUs (AMD EPYC).", "r²SCAN+rVV10 single points that steer the search in the DFT code, 3 runs (65 atoms): 11 to 18 s each on one H100.", "search for sites and paths on the learned potential PET-OMAD-S v1.0.0, corrected to the DFT points so far, 3 runs (65 atoms): 73 to 140 s each on 8 vCPUs (Intel Xeon).", "r²SCAN+rVV10 points that settle a minimum, and its search for lower states, in the DFT code, 2 runs (65 atoms): 47 to 50 s each on one H100.", "r²SCAN+rVV10 points that settle a saddle, and its search for lower states, in the DFT code (65 atoms): 52 s on one H100.", "r²SCAN+rVV10 single point of a clean slab, with the search for lower states, in the DFT code (64 atoms): 826 s on 16 vCPUs (Intel Xeon 6975P-C).", "r²SCAN+rVV10 states of a free atom in the DFT code (1 atoms): 41 s on 8 vCPUs (AMD EPYC).", "r²SCAN+rVV10 single points for the adatom's vibrations in the DFT code, 2 runs (65 atoms): 32 to 39 s each on one H100.", "PBEsol relaxation of a bulk metal in the DFT code (1 atoms): 8 s on 8 vCPUs (AMD EPYC).", "PBEsol relaxation of a clean slab, 2 runs (64 atoms): 22 to 318 s each on 16 vCPUs (AMD EPYC).", "PBEsol single point of a clean slab, with the search for lower states, in the DFT code (64 atoms): 19 s on one H100.", "PBEsol states of a free atom in the DFT code (1 atoms): 15 s on 8 vCPUs (AMD EPYC).", "PBEsol points that settle a minimum, and its search for lower states, in the DFT code (65 atoms): 33 s on one H100.", "PBEsol points that settle a saddle, and its search for lower states, in the DFT code (65 atoms): 36 s on one H100.", "RPBE relaxation of a bulk metal in the DFT code (1 atoms): 8 s on 8 vCPUs (AMD EPYC).", "RPBE relaxation of a clean slab, 2 runs (64 atoms): 37 to 348 s each on 16 vCPUs (AMD EPYC).", "RPBE single point of a clean slab, with the search for lower states, in the DFT code (64 atoms): 21 s on one H100.", "RPBE states of a free atom in the DFT code (1 atoms): 16 s on 8 vCPUs (AMD EPYC).", "RPBE points that settle a minimum, and its search for lower states, in the DFT code (65 atoms): 28 s on one H100.", "RPBE points that settle a saddle, and its search for lower states, in the DFT code (65 atoms): 37 s on one H100."]}